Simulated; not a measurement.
{"formula": "Zn2TeSe", "space_group": "R3m", "property": "lattice thermal conductivity", "of": {"temperature_K": 600}, "method": {"name": "the phonons' Boltzmann equation with three-phonon, four-phonon and isotope scattering, and wave-like tunnelling between branches, on forces from r²SCAN+rVV10", "program": "The DFT code, phono3py 4.13 and FourPhonon 1.3, with our own scripts for the force constants", "known_error": "In our test of r²SCAN near 300 K on 44 crystals that are bonded in three dimensions, it lay typically 13% above single crystals' measured values and 50% above polycrystals', and one in ten was off by a factor of 2."}, "notes": ["Te and Se are ordered here on sites with like surroundings, over which a real sample may mix them at random. The conductivity is the ordered model's. Scattering by disorder is left out, so the disordered alloy's may be several times lower, above all where it mixes unlike masses.", "The conductivity is a mean over directions, for the perfect lattice as it is at 0 K, whether or not that survives to this temperature.", "The force constants were fitted to the forces in 150 randomly displaced supercells, with Born charges found by perturbation theory with r²SCAN.", "The strongest bonds set the cubic forces' share, which says little of a loosely held atom.", "The carriers' medians are weighted by the heat that each mode carries, and that of the free path needn't be the product of the other two. These medians follow whichever modes still carry the heat, so more scattering can raise them.", "Branches are counted from the lowest at each wavevector.", "The phonons' mesh has 3,249 wavevectors, and a listed mode's share of the heat is that of all its equivalent wavevectors together. The modes nearest Γ also stand for the longer waves that the mesh misses, so their shares, and those of the lowest frequencies, depend on the mesh. The four-phonon rates are sampled at random, so the lifetime and share of a mode that is scattered mostly that way can be far off.", "Tunnelling between branches is in the conductivity, and is left out of the shares of the heat and of the medians.", "The grains' walls are taken to scatter every phonon. The values by axis within one grain have the bulk crystal's tunnelling.", "An element's sites are numbered in the order in which the structure lists them.", "Wavevectors q are in the reciprocal axes of the conventional cell.", "The values leave out spin–orbit coupling.", "The remaining notes are on the crystal's structure and ground state.", "Without spin–orbit coupling, a narrow gap in r²SCAN+rVV10 of a compound of Sb, Te, Hg or Tl can be too wide as well as too narrow.", "With spin–orbit coupling a gap in r²SCAN+rVV10 is usually too narrow, so it needn't be nearer the real one than the gap without."], "caution": "The crystal's structure or ground state is in some doubt; see the notes after the results.", "values": {"conductivity_W_per_m_K": 5.2, "conductivity_by_axis_W_per_m_K": {"a": 5.3, "b": 5.3, "c": 5.0}, "isotopically_pure_conductivity_W_per_m_K": 5.3, "conductivity_in_100_nm_grains_W_per_m_K": 3.3, "conductivity_by_axis_within_one_100_nm_grain_W_per_m_K": {"a": 3.4, "b": 3.4, "c": 3.0}, "frequency_below_which_heat_is_carried_in_100_nm_grains_cm-1": {"50%": 51, "90%": 97}, "percent_of_heat_by_the_lowest_three_branches_in_100_nm_grains": 67, "lattice_thermal_diffusivity_mm2_per_s": 3.2, "isochoric_heat_capacity_MJ_per_m3_K": 1.62, "heat_carriers": {"median_free_path_nm": 46, "median_speed_km_per_s": 2.1, "median_lifetime_ps": 23, "percent_of_heat_capacity_that_carries_half_the_heat": 1.6}, "frequency_below_which_heat_is_carried_cm-1": {"50%": 41, "90%": 82}, "percent_of_heat_by_frequency_cm-1": {"0 to 20": 14, "20 to 40": 34, "40 to 60": 27, "60 to 80": 14, "80 to 100": 5, "100 to 120": 2, "over 120": 4}, "percent_of_heat_by_branch": {"1": 30, "2": 29, "3": 19, "4": 8, "5": 12, "6": 2, "7 to 12": 1}, "modes_that_carry_the_most_heat": [{"branch": 2, "at": "q = (1/19, 0, 0)", "equivalent_wavevectors": 6, "frequency_cm-1": 11, "speed_km_per_s": 2.3, "lifetime_ps": 250, "percent_of_heat": 3.3}, {"branch": 3, "at": "q = (1/19, 0, 1/3)", "equivalent_wavevectors": 6, "frequency_cm-1": 29, "speed_km_per_s": 4.0, "lifetime_ps": 73, "percent_of_heat": 2.8}, {"branch": 1, "at": "q = (1/19, 0, 0)", "equivalent_wavevectors": 6, "frequency_cm-1": 10, "speed_km_per_s": 2.2, "lifetime_ps": 230, "percent_of_heat": 2.8}, {"branch": 3, "at": "q = (1/19, 0, 0)", "equivalent_wavevectors": 6, "frequency_cm-1": 21, "speed_km_per_s": 4.3, "lifetime_ps": 57, "percent_of_heat": 2.7}, {"branch": 3, "at": "q = (0, 1/19, 1/3)", "equivalent_wavevectors": 6, "frequency_cm-1": 31, "speed_km_per_s": 4.1, "lifetime_ps": 53, "percent_of_heat": 2.2}, {"branch": 3, "at": "q = (1/19, 1/19, 1/3)", "equivalent_wavevectors": 12, "frequency_cm-1": 41, "speed_km_per_s": 3.9, "lifetime_ps": 27, "percent_of_heat": 1.6}, {"branch": 3, "at": "q = (1/19, 1/19, 0)", "equivalent_wavevectors": 6, "frequency_cm-1": 35, "speed_km_per_s": 3.9, "lifetime_ps": 49, "percent_of_heat": 1.5}, {"branch": 3, "at": "q = (0, 0, 1/3)", "equivalent_wavevectors": 2, "frequency_cm-1": 25, "speed_km_per_s": 4.5, "lifetime_ps": 62, "percent_of_heat": 1.4}], "heat_capacity_weighted_anharmonic_linewidth_percent_of_frequency": 3.0, "that_linewidth_without_four_phonon_scattering_percent": 1.4, "cubic_forces_at_classical_thermal_displacements_percent_of_harmonic": 29, "four_phonon_percent_of_heat_carrying_phonons_scattering": 28, "tunnelling_percent_of_conductivity": 2}, "structure": {"cell": {"a": 4.151, "c": 20.311}, "sites": [["Zn", "3a", 0, 0, 0], ["Zn", "3a", 0, 0, 0.4894], ["Te", "3a", 0, 0, 0.6189], ["Se", "3a", 0, 0, 0.1201]], "relaxed_in": "r²SCAN+rVV10", "starting_structure": "a calculated one from the Materials Project"}, "ground_state": {"method": "r²SCAN+rVV10", "program": "dft", "energy_above_hull_meV_per_atom": 31, "magnetic_order": "none"}, "notes_on_the_results": {"notes": ["The conductivity would be 46% higher without four-phonon scattering, and 2% lower in the relaxation-time approximation.", "Our own correction for the longest sound waves, which phono3py's mesh samples poorly, gives 9% of the conductivity.", "Tunnelling isn't calculated again for the mean values without four-phonon scattering, with one isotope of each element and in grains, but is held at 0.11 W/(m K).", "By the fitted force constants, the lowest optical mode at Γ is 47 cm⁻¹, moving the atoms mostly perpendicular to c, with 46% of its kinetic energy on Zn (30% on Zn2 and 16% on Zn1), 27% on Se and 27% on Te; and the lowest mode of the waves that double the cell, at q = (0, 0, 3/2), is 35 cm⁻¹, moving the atoms mostly perpendicular to c, with 59% of its kinetic energy on Te and 37% on Zn (34% on Zn1). Under 40 cm⁻¹ the fit can be off by tens of cm⁻¹, and can hide a weak instability.", "A separate calculation of its harmonic spectrum, by frozen waves, found no imaginary mode at its own wavevectors.", "The remaining notes are on the crystal's structure and ground state.", "Another structure of this formula, one from Alexandria in space group I-42d, lies 17 meV per atom below the crystal."]}, "run_times": {"this_property": ["Drawing of randomly displaced supercells: 1 s on 4 vCPUs (AMD EPYC).", "r²SCAN+rVV10 single point, 131 runs: from 6 s (16 atoms, 2×2×2 k-mesh) to 92 s (28 atoms, 18 k-points) on 4 vCPUs, summing to 50 min.", "r²SCAN+rVV10 single point, 23 runs: from 6 s (32 atoms, 2×2×2 k-mesh) to 11 s (28 atoms, 16 k-points) on 16 vCPUs, summing to 3.1 min.", "r²SCAN DFPT permittivity and Born charges with their ground state (4 atoms, 256 k-points, 864-point k-mesh for the density and further k-points of its own for the field's response): 63 s on 4 vCPUs (AMD EPYC).", "phono3py and FourPhonon, phonon Boltzmann transport with three-phonon scattering and randomly sampled four-phonon processes, after a fit of force constants to given forces (4 atoms, 3,249 three-phonon q-points): 2.4 min on 16 vCPUs (AMD EPYC).", "Together these used 4.9 vCPU-hours."]}}